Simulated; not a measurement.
{"formula": "LaGe2", "space_group": "Cmmm", "property": "orbital make-up of the electronic states", "method": {"name": "r²SCAN, with Löwdin's projections of the states", "program": "our DFT code", "known_error": "In our tests on 61 crystals, our DFT code and VASP agreed within 0.05 eV on a centre and 1 point on a share nine times in ten, but another choice of orbitals often changes a share by 10 to 60% of itself, and typically moves a centre by 0.1 eV, or by 0.3 for an early metal's d and 0.7 for a metal's p."}, "notes": ["Our DFT code projects the states on free atoms' orbitals, made orthogonal by Löwdin's method, and our own script averages over energy, so counts and shares are approximate.", "A shell's centre is the mean energy of the middle 80% of its filled states, over all its element's atoms, and its marks are the means around their 10% and 90% points. Its count includes its share of the bonds, so a formally empty shell has one too.", "Energies are from the Fermi level, and states are counted down to −12 eV, or −17 for La 5d, Ge 4s and Ge 4p. A shell may have gaps between its marks, so its centre is a mean and needn't be a level. Weight in a distant band can pull a mark far out, and the centre too.", "Densities of states are of both spins, and are converged to about 5%, except beside narrow peaks and in dips. Those at the Fermi level are averaged over about 0.1 eV, so beside a steep edge they take in its tail.", "The rest of the states lies in shells that aren't named, such as most elements' outer s, or in no orbital, as between the atoms. Most metals' empty p shells aren't projected on, so their neighbours' counts and shares take in part of that weight.", "The d shell of La is wide enough to take in part of the neighbours' states, so its weight in the filled states and at the Fermi level can be too high.", "The f shell of La is empty in the free atom, so its count is mixed in from other states, and its weight in the filled states and at the Fermi level depends much on the projection."], "values": {"filled_shells": {"La 5d": {"electrons_per_atom": 2.1, "centre_eV": -2.4, "lower_mark_eV": -8.4, "upper_mark_eV": -0.4}, "La 4f": {"electrons_per_atom": 0.2, "centre_eV": -1.43, "lower_mark_eV": -5.5, "upper_mark_eV": -0.1}, "Ge 4s": {"electrons_per_atom": 1.4, "centre_eV": -8.63, "lower_mark_eV": -11.1, "upper_mark_eV": -2.7}, "Ge 4p": {"electrons_per_atom": 2.7, "centre_eV": -3.24, "lower_mark_eV": -7.9, "upper_mark_eV": -1.0}}, "states_at_the_fermi_level_per_eV_per_atom": 0.53, "mean_states_per_eV_per_atom_in_ranges_from_the_fermi_level": {"−1.5 to 0 eV": 0.44, "−0.3 to 0 eV": 0.52, "0 to 0.3 eV": 0.48, "0 to 1.5 eV": 0.56}, "shares_at_the_fermi_level_percent": {"La 5d": 40, "Ge 4p": 38, "Ge 4s": 9, "La 4f": 9, "the rest": 4}, "states_at_the_fermi_level_per_eV_per_atom_of_its_element": {"La 5d": 0.63, "La 4f": 0.14, "Ge 4s": 0.075, "Ge 4p": 0.3}}, "structure": {"cell": {"a": 4.091, "b": 8.198, "c": 4.332}, "sites": [["La", "2a", 0, 0, 0], ["Ge", "4j", 0, 0.3387, 0.5]], "relaxed_in": "r²SCAN", "starting_structure": "a calculated one from the Alexandria database"}, "ground_state": {"method": "r²SCAN", "program": "our DFT code", "energy_above_hull_meV_per_atom": 51, "magnetic_order": "none"}, "notes_on_the_results": {"notes": ["Within 1.5 eV of the Fermi level the density of states, per eV and atom and averaged over about 0.1 eV, is highest (0.86) at the upper end of that range. Within 1.5 eV of the Fermi level it is lowest (0.39) at −0.45 eV.", "The remaining notes are on the crystal's structure and ground state.", "Another structure of this formula, one from the Materials Project in space group I4_1/amd, lies 32 meV per atom below the crystal."]}, "run_times": {"this_property": ["Our DFT code, r²SCAN single point with density of states (3 atoms, 800 k-points, 4,860-point k-mesh for the density of states): 21 s on 4 vCPUs (AMD EPYC)."]}}